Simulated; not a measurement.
{"fragment": "Mo(NH2)Cl", "formula": "MoH2NCl", "face": "β-Mo₂N(001)", "about": "Part of a network of reactions for the thermal atomic layer deposition of Mo2N on itself. The slab was cut from the crystal at rev-vdW-DF2's lattice (a = 4.244, c = 7.987 Å), and is 10.3 Å thick, with its lowest 67% of atoms held and Mo and N outermost. In rev-vdW-DF2 it had the lowest surface energy of 12 endings with the film's own formula, of 8 low-index faces that aren't polar, each in its smallest cell. In rev-vdW-DF2's tests of this slab with Cl, CO and an adatom, a finer k-mesh than the energies' moved an energy of adsorption by up to 0.03 eV (1.3%), a wider cell (where the site was the same) by 0.01 eV (0.4%), and more held layers by 0.01 eV (0.6%), where the percentages are of those energies' mean size. In rev-vdW-DF2 3.5% of the bulk crystal's phonon modes are imaginary, down to 125i cm⁻¹, so it may distort, though this slab didn't. By that functional's static energies this ending would take up more N wherever the film is stable, so a lone fragment here binds to a face that would probably be partly covered. Vibrations are taken on a rigid slab, so by the reduced mass the stretch of a bond to one of its N, other than H's, can be a quarter or more too low. The film is taken to be this form of the crystal, though it may grow in another, or be amorphous.", "method": "Plane-wave PAW DFT. rev-vdW-DF2 made the structures and vibrations, from starts that learned potentials proposed, and r²SCAN+rVV10, optB88-vdW and RPBE are single points on those structures. optB88-vdW is close kin to rev-vdW-DF2, so their agreement shows little, and RPBE has no dispersion, so it binds large fragments too weakly. A star marks what is adsorbed. Each fragment is alone in its cell on a clean face, where a film that grows is crowded and rough. Energies are electronic, with no zero-point energy unless they say so. The slab is Mo72N36, with its lowest 72 atoms held, in a cell of 1.08 nm² by 25 Å, with a dipole correction. Its k-mesh is 2×2 shifted for structures and 3×3 shifted for energies, which are extrapolated from a Gaussian smearing of 0.2 eV. Each energy had a search for lower electronic states. rev-vdW-DF2's also tested for a magnet, and the other methods have spin only where it found one. Free molecules and solids were relaxed in rev-vdW-DF2 too, in cells and meshes of their own, and each method has one cutoff for them and the slab. Atoms count as bonded within 1.22 times the sum of their covalent radii plus 0.1 Å, and hollows of different stacking aren't told apart. Wavenumbers are with the slab held still, so by the reduced mass the stretch of a bond to one of its atoms is too low, by up to about half where that atom is much the lighter.", "search": "The learned potential PET-MAD relaxed 112 starts, which were made by docking it at random sites. It then tried 64 changes to the lowest. Another learned potential relaxed 144 more starts. DFT relaxed 2 of the proposed structures.", "known_errors": ["Against 9 binding energies of H, O and small molecules on Ru, Rh and Ir, derived from measurements, the mean absolute error was 0.33 eV (29% of the mean size) in rev-vdW-DF2, 0.49 (43%) in r²SCAN+rVV10, 0.33 (29%) in optB88-vdW and 0.29 (25%) in RPBE. In rev-vdW-DF2, all of them were too strong. RPBE's error is mostly that of NH₃ and two alkanes, which it binds too weakly or not at all. In rev-vdW-DF2, 7 differences between them of over 0.2 eV (0.61 on average) were 25% off, and 100% had the right sign. So rev-vdW-DF2 missed our pass mark (0.2 eV and 25%, with differences under 50% off and 85% right in sign). Trends between faces are barely tested. No measured case had a halogen, a precursor or a large ligand, or was on Mo or a compound.", "In all 26 whole reactions that were checked against tabulated enthalpies (of metal halides, carbonyls and RuO₄), all four methods put the way from the gaseous precursor to the film too far uphill, by a mean 1.6 to 1.9 eV a molecule (47% to 57% of the mean size). Their spread doesn't show this error, and how it's shared among the steps is unknown.", "A random 75 early fragments were searched again, about three times as hard and from another seed. In rev-vdW-DF2 that found a state over 0.1 eV lower (3% of a mean formation energy) in 6 of them, by at most 0.8 eV. The larger ones among them had had about 50 to 65 starts on PET-MAD, where later ones have 112."], "formation_energy_eV": {"reaction": "Mo(solid) + HCl(g) + NH3(g) → Mo(NH2)Cl* + H2(g)", "rev-vdW-DF2": -2.1, "r²SCAN+rVV10": -2.25, "optB88-vdW": -2.3, "RPBE": -1.12, "range": "1.18 eV, 61% of their mean size (0.20 eV without RPBE)", "signs": "agree"}, "in_rev-vdW-DF2": {"bonded": "Mo to 4 Mo; Cl to 1 Mo; N to 1 Mo", "bonds_to_the_slab_Å": {"Mo1–Mo(s)": [2.28, 2.81, 2.83, 3.02], "Cl2–Mo(s)": [2.52], "N3–Mo(s)": [2.16]}, "own_bonds_Å": {"Mo1–Cl2": 2.4, "Mo1–N3": 2.09, "N3–H4": 1.03, "N3–H5": 1.02}, "bader_charge_e": -0.51, "bader_charges_e": {"Mo1": 0.59, "Cl2": -0.61, "N3": -1.2, "H4": 0.35, "H5": 0.36}, "work_function_eV": {"clean": 4.15, "with_it": 3.88}, "d_band_centre_of_the_bonded_atoms_when_clean_eV": -0.3, "largest_move_of_a_slab_atom_Å": 0.35, "wavenumbers_cm-1": "88 105 130 181 194 213 305 385 524 605 690 703 1477 3312 3404", "poses_and_their_eV_above_it_on_the_structures_mesh": [["Mo to 4 Mo; Cl to 1 Mo; N to 1 Mo", 0.0], ["Mo to 4 Mo; Cl to 1 Mo; N to 1 Mo", 0.07]], "structure_Å": "Mo1 0.00 0.00 1.62; Cl2 1.76 -1.49 2.28; N3 -1.29 1.61 1.94; H4 -2.24 1.41 2.27; H5 -0.92 2.41 2.47; Mo(s) 1.68 1.68 -0.26; Mo(s) -1.11 -1.10 -0.04; Mo(s) 1.80 -1.17 -0.23; Mo(s) -1.17 1.79 -0.21"}, "doubts": ["Some of these results are doubtful; see the notes after them."], "notes_on_the_results": {"doubts": ["It had the program's warning on its electronic state: density in vacuum."]}, "run_times": ["a search for a fragment's poses with the learned potential PET-MAD (113 atoms): 488 s on 16 vCPUs (AMD EPYC).", "relaxations with a learned potential, and not DFT (113 atoms): 18 s on one shared H100.", "rev-vdW-DF2 relaxation of a slab, 3 runs (108 to 113 atoms): 56 to 158 s each on 16 vCPUs (AMD EPYC).", "rev-vdW-DF2 single point on a slab, with a search for lower electronic states, 3 runs (108 to 113 atoms): 35 to 635 s each on 16 vCPUs (AMD EPYC, Intel Xeon).", "r²SCAN+rVV10 single point on a slab, with a search for lower electronic states, 2 runs (108 to 113 atoms): 324 to 332 s each on 16 vCPUs (Intel Xeon).", "optB88-vdW single point on a slab, with a search for lower electronic states, 2 runs (108 to 113 atoms): 92 to 247 s each on 16 vCPUs (AMD EPYC, Intel Xeon).", "RPBE single point on a slab, with a search for lower electronic states, 2 runs (108 to 113 atoms): 127 to 180 s each on 16 vCPUs (Intel Xeon).", "rev-vdW-DF2 force constants of an adsorbate by finite differences in the DFT code (113 atoms): 1,041 s on 16 vCPUs (Intel Xeon)."]}